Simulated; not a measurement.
{"formula": "Ni2VBO6", "space_group": "Pnma", "property": "effective masses", "method": {"name": "r²SCAN+U without spin–orbit coupling or phonons, as the bare bands' conductivity masses, averaged over each edge's carriers at 300 K", "program": "The DFT code and BoltzTraP2 26.3.1"}, "notes": ["A carrier's mass is the harmonic mean over directions.", "The distance to the next band is the least at one k-point, among the states within 0.1 eV of the edge.", "The moments are held in their order, which a real crystal may have lost at 300 K. Another order, even of nearly the same energy, can halve or double a heavy mass.", "These masses can depend strongly on the U, and with the same U two codes differed by a quarter in one of our tests. Real carriers in such a crystal may hop as small polarons, which are left out.", "Coordinates of k are in the reciprocal axes of the conventional cell.", "The remaining notes are on the crystal's structure and ground state.", "In our tests on oxides of divalent Mn or Ni, the gap in r²SCAN with a U was mostly too narrow, by up to 1.8 eV.", "r²SCAN+U can choose the wrong magnetic order, or give one to a crystal that really has none."], "caution": "Some of these results are doubtful; see the notes after them.", "structure": {"cell": {"a": 9.746, "b": 8.52, "c": 4.401}, "sites": [["Ni", "8d", 0.1347, 0.0708, 0.0165], ["V", "4c", 0.4185, 0.25, 0.0309], ["B", "4c", 0.2283, 0.25, 0.588], ["O", "4c", 0.0786, 0.25, 0.7133], ["O", "4c", 0.228, 0.25, 0.2634], ["O", "8d", 0.0401, 0.5921, 0.7442], ["O", "8d", 0.2039, 0.6159, 0.2417]], "relaxed_in": "r²SCAN+U (U = 2.4 eV on Ni and 1 eV on V)", "starting_structure": "a guess, made by putting other elements into another crystal's structure, and relaxing or resizing it with learned potentials"}, "values": {"electron_mass_mₑ": 14, "electron_masses_by_direction_mₑ": {"along c": 6.3, "along b": 27, "along a": 40}, "electron_density_of_states_mass_mₑ": 15, "effective_density_of_conduction_states_at_300_K_per_cm3": 1.4e+21, "conduction_bottom_at": "near k = (0.19, 0.4, 0)", "distance_to_the_next_conduction_band_of_its_spin_eV": 0.0, "hole_mass_mₑ": 4.8, "hole_masses_by_direction_mₑ": {"along c": 3.1, "along a": 4.7, "along b": 11}, "hole_density_of_states_mass_mₑ": 6.9, "effective_density_of_valence_states_at_300_K_per_cm3": 4.5e+20, "valence_top_at": "near k = (0.19, 0.4, 0)", "distance_to_the_next_valence_band_of_its_spin_eV": 0.0}, "ground_state": {"method": "r²SCAN+U", "program": "dft", "energy_above_hull_meV_per_atom": 6, "magnetic_order": "antiferromagnetic"}, "notes_on_the_results": {"on_the_method": {"known_error": "We have no test on magnets or on bands as narrow as its electrons' and holes', whose masses depend strongly on the functional and the U, and whose real carriers often hop as small polarons."}}, "run_times": {"this_property": ["r²SCAN+U single point with band energies, 11 runs (40 atoms, 108 k-points, spin-polarised): from 35 s (bands at 1 k-point) to 2.0 min (bands at 160 k-points) on 16 vCPUs (AMD EPYC), summing to 15 min.", "BoltzTraP2, band interpolation and Boltzmann transport (40 atoms, 32 bands, 566 irreducible k-points): 69 s on 4 vCPUs (AMD EPYC).", "Together these used 4.1 vCPU-hours."]}}